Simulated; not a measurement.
{"formula": "Pd5Pt", "space_group": "C2/m", "property": "magnetic moments under pressure", "method": {"name": "r²SCAN, from cells of slightly less and more volume with the shape and atoms relaxed, at 0 K", "program": "dft", "known_error": "In our tests of r²SCAN on three strongly magnetic metals, the net moment's fall with pressure was within 12% of the measured one in two of them, but three times too small in YFe₂, and in 29 crystals whose d ln m/d ln V was 1 or more, another meta-GGA found no magnetic order in half, and typically differed by a factor of two in the rest."}, "notes": ["The values leave out spin–orbit coupling.", "The remaining notes are on the crystal's structure and ground state.", "The magnetic orders were compared without spin–orbit coupling, which is strong on Pt, and can change which is lowest."], "caution": "The crystal's structure or ground state is in some doubt; see the notes after the results.", "structure": {"cell": {"a": 4.797, "b": 8.311, "c": 4.792, "beta": 109.36}, "sites": [["Pd", "2a", 0, 0, 0], ["Pd", "4g", 0, 0.3346, 0], ["Pd", "4h", 0, 0.1671, 0.5], ["Pt", "2d", 0, 0.5, 0.5]], "relaxed_in": "r²SCAN", "starting_structure": "a guess, made by putting other elements into another crystal's structure, and relaxing or resizing it with learned potentials"}, "values": {"log_moment_slope_with_log_volume": 1.63, "hydrostatic_bulk_modulus_GPa": 195}, "ground_state": {"method": "r²SCAN", "program": "dft", "energy_above_hull_meV_per_atom": 2, "magnetic_order": "ferromagnetic"}, "notes_on_the_results": {"notes": ["With 2% less and more volume (steps of 0.02 in ln V), and the shape and atoms relaxed, in the same magnetic order, the pressure changes by +4.11 and −3.70 GPa, which is a bulk modulus of 195 GPa. Each 1% of volume changes a by 0.33%, b by 0.33% and c by 0.33%, and the angles too.", "The integral of the spin density's size, which is 0.45 μB per atom, changes by −3.91% when squeezed and by +2.62% when stretched, so d ln m/d ln V is 1.63. The net moment changes by −0.088 and +0.057 μB per formula unit.", "The remaining notes are on the crystal's structure and ground state.", "DFT often gives a metal weak moments that the real one lacks, so this one's may not be real.", "Spin–orbit coupling takes the ground state's density of states at the Fermi level from 1.39 to 1.66 per eV per atom. So large a change may come from a sharp peak, and is then unreliable.", "Spin–orbit coupling takes the ground state's largest spin moment from 0.51 to 0.35 μB."]}, "run_times": {"this_property": ["r²SCAN relaxation in a fixed cell, 9 runs (6 atoms, 972 k-points, spin-polarised): from 17 s (1 step) to 28 s (3 steps) on 16 vCPUs (AMD EPYC), summing to 3.5 min."]}}